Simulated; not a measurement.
{"formula": "TaV5Sn2", "space_group": "P-4m2", "property": "altermagnetism and spin splitting", "method": {"name": "r²SCAN", "program": "The DFT code and BoltzTraP2 26.3.1", "known_error": "Its classing of a given order agreed with a second analysis for all 137 antiferromagnets in our tests, and r²SCAN overstated the largest splitting by 40% in the one metal that we set against photoemission (Yang et al., arXiv:2405.12575)."}, "notes": ["The remaining notes are on the crystal's structure and ground state.", "r²SCAN can give a metal moments that are too large, or that the real one lacks, and can choose the wrong order."], "caution": "The crystal's structure or ground state is in some doubt; see the notes after the results.", "values": {"is_altermagnet": true, "largest_spin_moment_within_a_sphere_μB": 1.31, "wave_type": "d", "mean_splitting_in_the_top_1_eV_of_filled_states_eV": 0.026, "mean_splitting_in_the_bottom_1_eV_of_empty_states_eV": 0.036, "largest_spin_polarisation_of_a_current_percent": 6, "is_clearly_below_other_sorts_of_order": false, "best_other_order_less_best_altermagnet_meV_per_magnetic_atom": -6.2}, "structure": {"cell": {"a": 5.023, "c": 5.113}, "sites": [["Ta", "1a", 0, 0, 0], ["V", "1d", 0, 0, 0.5], ["V", "4k", 0.2448, 0.5, 0.2338], ["Sn", "2g", 0, 0.5, 0.7313]], "relaxed_in": "r²SCAN", "starting_structure": "a calculated one from the Open Quantum Materials Database"}, "ground_state": {"method": "r²SCAN", "program": "dft", "energy_above_hull_meV_per_atom": 55, "magnetic_order": "antiferromagnetic", "kind_of_order_is_decided_in_this_method": false}, "notes_on_the_results": {"notes": ["In the calculated order, spins are opposed in all of the V2–V2 pairs at 2.46 Å and in all at 2.56 Å. An element's sites are numbered as they come in the structure. The real crystal's pattern can be another.", "It is an altermagnet, of d-wave type. No translation or inversion takes one spin's atoms to the other's, but a twofold rotation does. So the two spins' bands are split, with a sign that changes across two surfaces through Γ. Of the orders that were searched, the best that isn't an altermagnet lies within 4 meV per V of it, which is too close to rank. An order that alternates from cell to cell is no altermagnet. For each of the 7 distinct ways to double the cell, the one that is most like this order was also run, with no atom moved from this order's own relaxed structure. The lowest of those, which alternates across the (100) planes, lies 6.2 meV per V lower. The energy that is given for the best other order counts the lowest of the doubled cells too.", "The splittings leave out spin–orbit coupling, and are between each band and the same band of the other spin at its k-point. A mean splitting is over a mesh of 251 k-points that is skewed to keep off the planes where symmetry allows no splitting. The largest splitting found in the top 1 eV of the filled states is 0.16 eV, between −0.17 and −0.01 eV from the Fermi level. Bands are paired in order of energy, which understates a splitting where they cross. By BoltzTraP2, at 300 K and with one relaxation time for both spins, a current is polarised by up to 6%.", "The remaining notes are on the crystal's structure and ground state.", "The magnetic order is undecided, since the lowest states are too close to rank with confidence.", "In its magnetic order, a distortion strains the crystal by up to 0.4% and shifts atoms by up to 0.06 Å, which is averaged out in the structure that is given."]}, "run_times": {"this_property": ["r²SCAN single point with band energies (16 atoms, 400 k-points, bands at 125 k-points, spin-polarised): 6.0 min on 16 vCPUs (Intel Xeon).", "BoltzTraP2, band interpolation and Boltzmann transport for one spin (16 atoms, 16 bands, 228 irreducible k-points): 2 s on 16 vCPUs (AMD EPYC).", "r²SCAN single point, 8 runs (spin-polarised): from 64 s to 4.5 min (both of those: 32 atoms, 96 k-points) on 16 vCPUs, summing to 22 min.", "Together these used 7.6 vCPU-hours."]}}